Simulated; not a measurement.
{"formula": "Mg2Cd2TeSe3", "space_group": "C2", "property": "Seebeck coefficient against doping and temperature", "of": {"carriers": "holes"}, "method": {"name": "Boltzmann equation at a constant relaxation time, on HSE06's bands with spin–orbit coupling, as our own script fitted them to its levels and r²SCAN's", "program": "The DFT code and BoltzTraP2 26.3.1"}, "notes": ["BoltzTraP2 interpolated the bands from 218 k-points that symmetry leaves distinct, and misses further points near the edges by about 1 meV.", "Each mass is that of one parabolic band with as many holes and the same conductivity or Seebeck coefficient.", "The values without an axis are for grains of all orientations side by side. In so low a symmetry the axes are the conductivity's principal ones, which are found anew at each doping and temperature.", "While one sign of carrier conducts, the coefficient depends on how the relaxation time changes with energy, and not on its length. The second set of values has scattering in proportion to the density of states, which in doped crystals missed measurements by more, nearly always falling short, and sometimes had the wrong sign.", "The highest power factor is sought among the dopings of 10¹⁷ to 10²¹ per cm³ that give the coefficient the carriers' own sign, and leave the Fermi level within 0.5 eV of the gap.", "Doping only moves the Fermi level in the static crystal's bands, which is crude at 10²¹ per cm³. Phonon drag and polarons are left out, and whether the crystal can be so doped or so heated isn't calculated.", "The remaining notes are on the crystal's structure and ground state.", "The gap in r²SCAN+rVV10 is typically 20 to 30% too narrow, by our tests.", "With spin–orbit coupling a gap in r²SCAN+rVV10 is usually too narrow, so it needn't be nearer the real one than the gap without."], "caution": "Some of these results are doubtful; see the notes after them.", "values": {"net_doping_per_cm3": [1e+18, 1e+19, 1e+20, 1e+21], "seebeck_coefficient_microvolt_per_K": {"300 K": [522, 330, 164, 58], "600 K": [646, 448, 259, 109], "900 K": [710, 512, 317, 143]}, "seebeck_coefficient_with_scattering_by_density_of_states_microvolt_per_K": {"300 K": [411, 224, 92, 18], "600 K": [546, 350, 172, 42], "900 K": [618, 421, 230, 71]}, "seebeck_coefficient_by_axis_microvolt_per_K": {"best conducting": {"300 K": [496, 304, 149, 54], "600 K": [628, 431, 245, 102], "900 K": [697, 499, 306, 137]}, "second": {"300 K": [535, 341, 168, 59], "600 K": [649, 452, 261, 108], "900 K": [711, 513, 318, 143]}, "third": {"300 K": [560, 364, 182, 63], "600 K": [666, 468, 275, 116], "900 K": [724, 526, 330, 151]}}, "conductivity_over_relaxation_time_1e18_per_ohm_m_s": {"300 K": [0.03, 0.29, 2.7, 22], "600 K": [0.025, 0.25, 2.5, 21], "900 K": [0.022, 0.22, 2.1, 18]}, "conductivity_over_relaxation_time_by_axis_1e18_per_ohm_m_s": {"best conducting": {"300 K": [0.042, 0.4, 3.3, 23], "600 K": [0.03, 0.3, 2.8, 21], "900 K": [0.024, 0.24, 2.3, 19]}, "second": {"300 K": [0.028, 0.27, 2.7, 22], "600 K": [0.025, 0.25, 2.4, 21], "900 K": [0.022, 0.22, 2.1, 18]}, "third": {"300 K": [0.02, 0.21, 2.2, 22], "600 K": [0.022, 0.22, 2.2, 20], "900 K": [0.02, 0.2, 2.0, 18]}}, "fermi_level_below_the_valence_band_top_eV": {"300 K": [-0.08, -0.02, 0.06, 0.22], "600 K": [-0.24, -0.12, 0.01, 0.2], "900 K": [-0.43, -0.25, -0.07, 0.16]}, "conductivity_mass_in_electron_masses": {"300 K": [0.94, 0.96, 1.0, 1.3], "600 K": [1.1, 1.1, 1.1, 1.4], "900 K": [1.3, 1.3, 1.3, 1.5]}, "seebeck_mass_in_electron_masses": {"300 K": [1.3, 1.3, 1.5, 2.0], "600 K": [1.6, 1.6, 1.7, 2.0], "900 K": [1.8, 1.8, 1.8, 1.9]}, "highest_power_factor_over_relaxation_time_1e10_W_per_m_K2_s": {"300 K": 8.1, "600 K": 25, "900 K": 38}, "doping_at_that_power_factor_per_cm3": {"300 K": 3e+20, "600 K": 7e+20, "900 K": 8e+20}, "seebeck_coefficient_at_that_power_factor_microvolt_per_K": {"300 K": 108, "600 K": 125, "900 K": 156}, "gap_of_these_bands_eV": 2.23}, "structure": {"cell": {"a": 13.672, "b": 6.128, "c": 6.129, "beta": 116.44}, "sites": [["Mg", "4c", 0.132, 0, 0.3975], ["Cd", "4c", 0.128, 0.4753, 0.8691], ["Te", "2a", 0, 0.7496, 0], ["Se", "2b", 0, 0.2245, 0.5], ["Se", "4c", 0.25, 0.2359, 0.2595]], "relaxed_in": "r²SCAN+rVV10", "starting_structure": "a calculated one from the Open Quantum Materials Database"}, "ground_state": {"method": "r²SCAN+rVV10", "program": "dft", "energy_above_hull_meV_per_atom": 49, "magnetic_order": "none"}, "notes_on_the_results": {"notes": ["The bands are r²SCAN's, corrected by a fit to HSE06's own levels at 37 k-points. Near the edges the fit misses a point that is left out of it by about 1 meV, on average.", "The bands have a gap of 2.23 eV, against a gap of 1.87 eV in r²SCAN with spin–orbit coupling.", "Within 0.3 eV of their top, the valence bands have maxima at Γ (one valley) and at Γ (one valley, 0.04 eV lower)."], "on_the_method": {"known_error": "In our only tests with gaps over 1 eV in r²SCAN, on three oxides and TiCoSb, whose gaps reach 2.2 eV, it fell short of all 14 measured coefficients, typically by a third."}}, "run_times": {"this_property": ["r²SCAN single point, 2 runs (8 atoms): 8 s (36 k-points) and 30 s (200 k-points) on 4 vCPUs.", "r²SCAN single point with band energies (8 atoms, 36 k-points, bands at 106 k-points): 9 s on 16 vCPUs (AMD EPYC).", "r²SCAN single point with band energies (8 atoms, 36 k-points, bands at 5 k-points): 13 s on 4 vCPUs (Intel Xeon 6975P-C).", "r²SCAN+SOC single point with band energies, 5 runs (8 atoms, 36 k-points): from 19 s (bands at 7 k-points) to 36 s (bands at 69 k-points) on 16 vCPUs (AMD EPYC), summing to 2.5 min.", "r²SCAN+SOC single point with band energies (8 atoms, 36 k-points, bands at 5 k-points): 33 s on 4 vCPUs (AMD EPYC).", "Gaussian-process model of a hybrid's correction to the bands, 3 runs: 1 to 2 s each on 4 vCPUs (AMD EPYC), summing to 5 s.", "HSE06+SOC single point with band energies, 2 runs (8 atoms, 16 k-points, light settings): 2.9 min (bands at 12 k-points) and 4.5 min (bands at 18 k-points) on 16 vCPUs (AMD EPYC).", "BoltzTraP2, band interpolation and Boltzmann transport (8 atoms, 12 bands, 218 irreducible k-points): 16 s on 4 vCPUs (AMD EPYC).", "BoltzTraP2, band interpolation and search for valleys (8 atoms, 12 bands, 218 irreducible k-points): 12 s on 4 vCPUs (AMD EPYC).", "Together these used 2.8 vCPU-hours."]}}